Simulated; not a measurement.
{"formula": "La3Rh2Ir", "space_group": "C2/m", "property": "relaxed structure and formation energy", "method": {"name": "r²SCAN", "program": "our DFT code", "known_error": "On alloys and other crystals with few anions or none in our tests, it missed measured formation enthalpies by 0.05 eV per atom and volumes by 1.5% on average. Its competing phases and elements may have used any of our builds. Put on one zero, their energies agreed within 0.13 meV per atom in nine of ten, but about one magnetic run in fifty ended in another state."}, "notes": ["A learned potential took the relaxation's first steps, and DFT finished it. No distortion of lower symmetry was looked for, except any that an order of spins or orbitals brings, so the crystal may be unstable against one.", "The values with spin–orbit coupling rest on a further run, with no atom moved. All the others leave it out. In our tests on six compounds, our DFT code and VASP differed by 0.01 eV per atom on average in the coupling's effect on the formation energy.", "The hull is built from a list of measured and predicted phases of these elements, in the same method. Most of those were relaxed by a learned potential and then loosely by DFT, which in a few left the potential's cell as it was.", "In our tests the cohesive energies of 22 transition metals missed by 0.4 eV per atom on average, and a compound carries its elements' errors in proportion.", "The states at the Fermi level are averaged over about 0.1 eV.", "A label such as La1 counts that element's sites, in the structure's order.", "The formation energy is relative to double hcp La, fcc Rh and fcc Ir.", "Our list of phases has no other structure of this formula, so none was compared."], "values": {"formation_energy_eV_per_atom": -0.813, "energy_above_hull_meV_per_atom": 0, "cohesive_energy_eV_per_atom": 5.78, "band_gap_eV": 0.0, "states_at_fermi_level_per_eV_per_atom": 0.34, "unenhanced_sommerfeld_coefficient_mJ_per_K2_per_mol_of_atoms": 0.81, "density_g_per_cm3": 9.07, "volume_Å3_per_atom": 24.87, "magnetic_order": "none", "formation_energy_with_spin_orbit_eV_per_atom": -0.795, "band_gap_with_spin_orbit_eV": 0.0, "states_at_fermi_level_with_spin_orbit_per_eV_per_atom": 0.34, "dimensions_of_bonding": 3, "is_polar": false, "nearest_neighbours_Å": {"Rh–Rh": 2.92, "La–Ir": 2.94, "La–Rh": 2.94}, "neighbours": {"La1": "3 Ir (2 at 2.94 and 1 at 2.96 Å), 3 Rh (1 at 2.95 and 2 at 2.96 Å) and 6 La at 3.87 to 3.90 Å", "La2": "5 Rh at 2.94 Å, 1 Ir at 2.94 Å and 6 La (2 at 3.88, 2 at 3.89 and 2 at 3.90 Å)", "La3": "2 Ir at 2.94 Å, 4 Rh at 2.95 Å and 6 La at 3.86 to 3.91 Å", "Rh1 and Rh2": "1 Rh at 2.92 Å, 1 Ir at 2.94 Å and 6 La at 2.94 to 2.96 Å", "Ir1 and Ir2": "6 La at 2.94 to 2.96 Å and 2 Rh at 2.94 Å"}, "lowest_mixture_of_other_formulas": [{"formula": "LaRh", "space_group": "P6_3/mmc", "share_of_atoms": 0.667, "formation_energy_eV_per_atom": -0.812, "structure_is_from": "Alexandria"}, {"formula": "LaIr", "space_group": "P6_3/mmc", "share_of_atoms": 0.333, "formation_energy_eV_per_atom": -0.8, "structure_is_from": "Alexandria"}], "energy_above_that_mixture_meV_per_atom": -5}, "structure": {"cell": {"a": 14.005, "b": 4.425, "c": 9.656, "beta": 94.22}, "sites": [["La", "4i", 0.0273, 0, 0.3064], ["La", "4i", 0.3058, 0, 0.361], ["La", "4i", 0.362, 0, 0.9715], ["Rh", "4i", 0.1672, 0, 0.8333], ["Rh", "4i", 0.3324, 0, 0.6656], ["Ir", "2a", 0, 0, 0], ["Ir", "2d", 0, 0.5, 0.5]], "relaxed_in": "r²SCAN", "before_relaxation": {"source": "a guess, made by putting other elements into another crystal's structure, and relaxing or resizing it with learned potentials", "space_group": "C2/m", "cell": {"a": 13.889, "b": 4.394, "c": 9.592, "beta": 94.15}, "sites": [["La", "4i", 0.0278, 0, 0.3061], ["La", "4i", 0.307, 0, 0.3607], ["La", "4i", 0.362, 0, 0.9709], ["Rh", "4i", 0.1669, 0, 0.834], ["Rh", "4i", 0.3317, 0, 0.6647], ["Ir", "2a", 0, 0, 0], ["Ir", "2d", 0, 0.5, 0.5]]}}, "notes_on_the_results": {"notes": ["The relaxed crystal is itself among the listed phases, one built by analogy with a form of La₃IrPt₂.", "No lower state came from starting with parallel spins."]}, "run_times": {"relaxation_and_ground_state": ["The learned potential PET-MAD, first guess at the structure, which DFT may not use (12 atoms): 11 s on 4 vCPUs (AMD EPYC).", "Our DFT code, r²SCAN single point, 2 runs (12 atoms): 17 s (40 k-points, spin-polarised) and 27 s (120 k-points, light settings) on 4 vCPUs.", "Our DFT code, r²SCAN single point, 3 runs (12 atoms): from 12 s (120 k-points, spin-polarised, light settings) to 22 s (324 k-points) on 16 vCPUs (AMD EPYC), summing to 47 s.", "Our DFT code, r²SCAN relaxation (12 atoms, 144 k-points, 5 steps): 14 s on 16 vCPUs (AMD EPYC).", "Our DFT code, r²SCAN single point with band energies (12 atoms, 144 k-points, bands at 236 k-points): 26 s on 16 vCPUs (AMD EPYC).", "Our DFT code, r²SCAN single point with density of states (12 atoms, 60 k-points, 480-point k-mesh for the density of states): 19 s on 16 vCPUs (AMD EPYC).", "Our DFT code, r²SCAN+SOC single point with density of states (12 atoms, 60 k-points, 480-point k-mesh for the density of states): 58 s on 16 vCPUs (AMD EPYC).", "Together these used 47 vCPU-minutes."]}}